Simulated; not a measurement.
{"formula": "LaHfGe", "space_group": "I4/mmm", "property": "orbital make-up of the electronic states", "method": {"name": "r²SCAN, with Löwdin's projections of the states", "program": "our DFT code", "known_error": "In our tests on 61 crystals, our DFT code and VASP agreed within 0.05 eV on a centre and 1 point on a share nine times in ten, but another choice of orbitals often changes a share by 10 to 60% of itself, and typically moves a centre by 0.1 eV, or by 0.3 for an early metal's d and 0.7 for a metal's p."}, "notes": ["Our DFT code projects the states on free atoms' orbitals, made orthogonal by Löwdin's method, and our own script averages over energy, so counts and shares are approximate.", "A shell's centre is the mean energy of the middle 80% of its filled states, over all its element's atoms, and its marks are the means around their 10% and 90% points. Its count includes its share of the bonds, so a formally empty shell has one too.", "Energies are from the Fermi level, and states are counted down to −12 eV, or −17 for La 5d, Hf 5d, Ge 4s and Ge 4p. A shell may have gaps between its marks, so its centre is a mean and needn't be a level. Weight in a distant band can pull a mark far out, and the centre too.", "Densities of states are of both spins, and are converged to about 5%, except beside narrow peaks and in dips. Those at the Fermi level are averaged over about 0.1 eV, so beside a steep edge they take in its tail.", "The rest of the states lies in shells that aren't named, such as most elements' outer s, or in no orbital, as between the atoms. Most metals' empty p shells aren't projected on, so their neighbours' counts and shares take in part of that weight.", "The d shell of La is wide enough to take in part of the neighbours' states, so its weight in the filled states and at the Fermi level can be too high.", "The f shell of La is empty in the free atom, so its count is mixed in from other states, and its weight in the filled states and at the Fermi level depends much on the projection.", "These states are calculated without spin–orbit coupling, which would split Hf 5d.", "The remaining notes are on the crystal's structure and ground state.", "r²SCAN can give a metal moments that are too large, or that the real one lacks, and can choose the wrong order."], "values": {"filled_shells": {"La 5d": {"electrons_per_atom": 2.1, "centre_eV": -1.64, "lower_mark_eV": -5.7, "upper_mark_eV": -0.3}, "La 4f": {"electrons_per_atom": 0.1, "centre_eV": -1.26, "lower_mark_eV": -3.8, "upper_mark_eV": -0.2}, "Hf 5d": {"electrons_per_atom": 2.9, "centre_eV": -1.75, "lower_mark_eV": -5.3, "upper_mark_eV": -0.3}, "Ge 4s": {"electrons_per_atom": 1.3, "centre_eV": -8.37, "lower_mark_eV": -9.1, "upper_mark_eV": -6.3}, "Ge 4p": {"electrons_per_atom": 3.1, "centre_eV": -2.18, "lower_mark_eV": -3.9, "upper_mark_eV": -0.9}}, "states_at_the_fermi_level_per_eV_per_atom": 0.52, "mean_states_per_eV_per_atom_in_ranges_from_the_fermi_level": {"−1.5 to 0 eV": 0.74, "−0.3 to 0 eV": 0.77, "0 to 0.3 eV": 0.59, "0 to 1.5 eV": 0.75}, "shares_at_the_fermi_level_percent": {"Hf 5d": 50, "La 5d": 33, "Ge 4p": 8, "La 4f": 3, "the rest": 6}, "states_at_the_fermi_level_per_eV_per_atom_of_its_element": {"La 5d": 0.51, "La 4f": 0.049, "Hf 5d": 0.78, "Ge 4s": 0.006, "Ge 4p": 0.12}}, "structure": {"cell": {"a": 4.277, "c": 16.809}, "sites": [["La", "4e", 0, 0, 0.1763], ["Hf", "4c", 0, 0.5, 0], ["Ge", "4e", 0, 0, 0.3845]], "relaxed_in": "r²SCAN", "starting_structure": "a calculated one from the Alexandria database"}, "ground_state": {"method": "r²SCAN", "program": "our DFT code", "energy_above_hull_meV_per_atom": 64, "magnetic_order": "ferromagnetic"}, "notes_on_the_results": {"notes": ["Within 1.5 eV of the Fermi level the density of states, per eV and atom and averaged over about 0.1 eV, is highest (0.97) at +0.40 eV. Within 1.5 eV of the Fermi level it is lowest (0.50) at +0.05 eV."]}, "run_times": {"this_property": ["Our DFT code, r²SCAN single point with density of states (6 atoms, 9×9×9 k-mesh, 16×16×16 k-mesh for the density of states, spin-polarised): 94 s on 16 vCPUs (Intel Xeon)."]}}